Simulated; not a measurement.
{"formula": "KGdZnSe3", "space_group": "Cmcm", "property": "orbital make-up of the electronic states", "method": {"name": "r²SCAN+rVV10, with Löwdin's projections of the states", "program": "our DFT code", "known_error": "In our tests on 61 crystals, our DFT code and VASP agreed within 0.05 eV on a centre and 1 point on a share nine times in ten, but another choice of orbitals often changes a share by 10 to 60% of itself, and typically moves a centre by 0.1 eV, or by 0.3 for an early metal's d and 0.7 for a metal's p."}, "notes": ["Our DFT code projects the states on free atoms' orbitals, made orthogonal by Löwdin's method, and our own script averages over energy, so counts and shares are approximate.", "A shell's centre is the mean energy of the middle 80% of its filled states, over all its element's atoms, and its marks are the means around their 10% and 90% points. Its count includes its share of the bonds, so a formally empty shell has one too.", "In our tests against measurement (in arXiv:1505.05245 and arXiv:2007.11150), r²SCAN put the d states of Zn and Cd 1.6 to 3.2 eV too high.", "r²SCAN puts Gd's filled 4f states about 3 eV too high, and its empty ones too low.", "Energies are from the valence-band top, and states are counted down to −12 eV, or −17 for K 3p, Gd 5d, Zn 3d and Se 4p. A shell may have gaps between its marks, so its centre is a mean and needn't be a level. Weight in a distant band can pull a mark far out, and the centre too.", "The shares of the highest filled and the lowest empty state are means over any states that are degenerate with them. Those within 0.3 eV can differ, since a flatter band nearby can outweigh that state.", "The rest of the states lies in shells that aren't named, such as most elements' outer s, or in no orbital, as between the atoms. Most metals' empty p shells aren't projected on, so their neighbours' counts and shares take in part of that weight.", "The d shell of Gd is wide enough to take in part of the neighbours' states, so its weight in the filled states can be too high.", "These states are calculated without spin–orbit coupling, which would split Gd 4f and Se 4p.", "The remaining notes are on the crystal's structure and ground state.", "The gap in r²SCAN+rVV10 is typically 20 to 30% too narrow, by our tests.", "r²SCAN+rVV10 can choose the wrong magnetic order, or give one to a crystal that really has none."], "values": {"filled_shells": {"K 3p": {"electrons_per_atom": 6.0, "centre_eV": -13.23, "lower_mark_eV": -13.4, "upper_mark_eV": -13.0}, "Gd 5d": {"electrons_per_atom": 1.9, "centre_eV": null, "lower_mark_eV": null, "upper_mark_eV": -1.1}, "Gd 4f": {"electrons_per_atom": 7.1, "centre_eV": -4.35, "lower_mark_eV": -4.4, "upper_mark_eV": -4.3}, "Zn 3d": {"electrons_per_atom": 10.0, "centre_eV": -6.42, "lower_mark_eV": -6.5, "upper_mark_eV": -6.3}, "Se 4p": {"electrons_per_atom": 4.9, "centre_eV": -1.74, "lower_mark_eV": -3.7, "upper_mark_eV": -0.5}}, "shares_within_0.3_eV_of_the_valence_band_top_percent": {"Se 4p": 92, "Gd 4f": 3, "Gd 5d": 1, "Zn 3d": 1, "the rest": 2}, "shares_within_0.3_eV_of_the_conduction_band_bottom_percent": {"Gd 4f": 91, "Gd 5d": 4, "Se 4p": 1, "the rest": 3}, "shares_of_the_highest_filled_state_percent": {"Se 4p": 93, "Gd 4f": 4, "Zn 3d": 2, "the rest": 1}, "shares_of_the_lowest_empty_state_percent": {"Gd 5d": 72, "Se 4p": 8, "the rest": 19}}, "structure": {"cell": {"a": 4.128, "b": 14.38, "c": 10.968}, "sites": [["K", "4c", 0, 0.2537, 0.25], ["Gd", "4a", 0, 0, 0], ["Zn", "4c", 0, 0.5381, 0.25], ["Se", "4c", 0, 0.9339, 0.25], ["Se", "8f", 0, 0.3694, 0.5655]], "relaxed_in": "r²SCAN+rVV10", "starting_structure": "a calculated one from the Alexandria database"}, "ground_state": {"method": "r²SCAN+rVV10", "program": "our DFT code", "energy_above_hull_meV_per_atom": 19, "magnetic_order": "antiferromagnetic"}, "notes_on_the_results": {"notes": ["Part of Gd 5d lies far down, among the s bands, which pull its lower mark down to −11.4 eV, and can pull its centre too, which comes out at −3.08 eV, so neither is given as a value.", "The highest energy at which K 3p holds most of the states is −13.10 eV, and the next band begins 0.20 eV above that."]}, "run_times": {"this_property": ["Our DFT code, r²SCAN+rVV10 single point with density of states (24 atoms, 48 k-points, 280-point k-mesh for the density of states, spin-polarised): 5.5 min on 16 vCPUs (Intel Xeon)."]}}